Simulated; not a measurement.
{"material": "amorphous Si₅₀B₃₀P₂₀ oxide", "nominal_atomic_percent": {"B": 10.17, "O": 66.1, "P": 6.78, "Si": 16.95}, "how_its_cells_were_made": "The learned potential PET-MAD-S 1.6 cooled 6 melts of about 100 atoms (starting temperature 4200 to 4500 K) at 120 K/ps, with its pressure corrected to DFT's, to 45% of their starting temperature, and then to 300 K in a few ps. VASP, in r²SCAN+rVV10 without spin, then relaxed each glass's atoms and volume at 0 K. Springs kept the hot anions from pairing. So fast a quench leaves more disorder than a real glass has, and the composition may really crystallise or unmix.", "cell": "Number 2 of 6. One cell's values scatter about the glass's.", "atoms_in_the_cell": {"B": 9, "O": 65, "P": 7, "Si": 17}, "structure": {"method": "A learned potential's quench, last relaxed in r²SCAN+rVV10 by our DFT code.", "cubic_cell_side_angstrom": 11.028, "positions_angstrom": {"B": [[10.87, 10.14, 3.48], [7.01, 1.28, 6.33], [8.41, 7.05, 6.65], [8.33, 2.58, 2.37], [5.66, 3.43, 6.9], [3.02, 8.56, 0.76], [5.79, 10.37, 5.54], [3.64, 2.54, 7.95], [1.22, 5.39, 4.05]], "O": [[4.32, 8.81, 0.23], [5.51, 8.61, 8.14], [10.93, 9.36, 10.65], [3.74, 7.15, 4.05], [10.63, 4.46, 6.89], [1.84, 10.65, 9.8], [10.56, 4.16, 2.34], [6.22, 10.69, 10.66], [3.17, 3.6, 8.72], [5.76, 4.19, 8.11], [9.14, 6.26, 2.72], [7.63, 5.94, 6.36], [8.0, 7.77, 7.74], [7.78, 10.03, 8.73], [9.51, 7.41, 5.92], [5.7, 4.44, 5.73], [0.22, 6.88, 1.29], [1.45, 10.36, 3.61], [4.98, 9.23, 5.8], [10.57, 8.78, 3.8], [2.14, 5.49, 3.04], [8.75, 10.52, 0.18], [2.38, 9.83, 1.29], [6.43, 6.39, 4.2], [2.18, 8.25, 10.58], [4.4, 2.71, 6.87], [5.24, 6.78, 6.48], [3.91, 10.01, 3.22], [6.23, 10.48, 4.26], [10.33, 2.33, 5.41], [3.27, 8.11, 7.25], [1.05, 4.19, 4.68], [8.59, 1.79, 3.42], [6.22, 9.33, 1.86], [6.05, 0.24, 6.49], [6.8, 2.54, 6.68], [10.6, 10.44, 2.09], [2.81, 1.04, 2.31], [4.96, 5.14, 10.56], [9.88, 6.02, 8.83], [1.66, 2.18, 10.3], [1.28, 6.37, 7.64], [2.83, 7.54, 1.71], [4.3, 5.63, 2.0], [3.87, 0.95, 10.95], [7.35, 5.61, 9.49], [0.98, 8.79, 8.51], [8.29, 2.12, 1.1], [0.74, 4.41, 9.29], [9.42, 4.63, 4.57], [2.56, 4.54, 0.14], [0.47, 6.44, 4.46], [9.14, 3.79, 10.16], [5.39, 0.81, 2.12], [3.28, 1.26, 8.38], [9.16, 8.31, 1.36], [6.77, 8.22, 10.33], [8.21, 0.83, 5.81], [6.6, 3.27, 10.49], [0.93, 8.44, 6.0], [8.12, 1.4, 9.63], [9.01, 6.13, 0.3], [8.07, 3.97, 2.57], [4.36, 3.12, 1.36], [10.27, 11.01, 4.4]], "P": [[4.76, 8.16, 6.87], [6.3, 5.82, 5.52], [1.25, 9.25, 9.95], [9.37, 4.71, 3.01], [9.8, 6.89, 1.4], [2.56, 10.54, 2.63], [3.29, 6.55, 2.8]], "Si": [[6.11, 4.55, 9.59], [8.07, 2.67, 10.63], [2.69, 1.01, 9.86], [0.14, 5.31, 8.13], [9.35, 1.22, 4.74], [7.07, 8.58, 8.75], [5.49, 10.38, 2.84], [9.9, 9.69, 0.9], [5.86, 9.21, 0.27], [4.06, 4.61, 0.76], [1.63, 7.89, 7.31], [2.04, 3.71, 9.89], [7.71, 10.95, 10.06], [10.82, 7.79, 5.01], [10.65, 3.88, 5.4], [8.88, 5.37, 9.92], [4.13, 1.54, 1.41]]}}, "density": {"method": "The volume that VASP's r²SCAN+rVV10 gave after the learned potential's quench.", "known_error": "It was 4% from the measured density (root mean square) in 45 oxide glasses and dense films.", "g_per_cm3": 2.27}, "thermal_conductivity": {"method": "Calculated by the harmonic theory of Allen and Feldman, in r²SCAN+rVV10 without spin, by our plane-wave PAW DFT code. That relaxed the cell's atoms again at its volume, to 0.003 eV/Å, and found its force constants by perturbation theory, at 500 eV and Γ. They were interpolated to 4×4×4 wavevectors, with the long-ranged forces of the Born charges. A mode's diffusivity sums its couplings to the others by the heat flux, and we gave that sum's delta function a Gaussian's standard deviation of 1.7 meV, which is four spacings of the lower half of the modes. The modes have Bose–Einstein statistics, and the structure is frozen at every temperature. Anharmonicity, the long free paths of sound waves, any electrons' heat and a film's interfaces are left out.", "known_error": "It usually reads low, and it failed its check on films. For about 55 bulk oxide glasses at room temperature, it gave a median 0.8 of the measured value, and 0.65 to 1.1 for eight in ten. About a quarter of those were measured as diffusivities, which we multiplied by our own heat capacities. For 19 oxide and nitride films the median was 0.8 too, but that range was 0.5 to 1.6, and it predicted the changes between one laboratory's films no better than assuming none. In–Zn and In–Ga–Zn oxides read 0.45 to 0.75, and no oxide of Hf or Zr could be checked. Other temperatures are nearly unchecked, and the cold values can be much lower still, as Si₃N₄'s was at 100 K.", "cautions": ["Some of these results are doubtful; see the notes after them."], "at_300_k_w_per_m_k": 0.873, "along_x_y_and_z_at_300_k_w_per_m_k": [0.847, 0.938, 0.834], "by_temperature_w_per_m_k": {"100 K": 0.453, "150 K": 0.615, "200 K": 0.728, "250 K": 0.81, "300 K": 0.873, "400 K": 0.962, "500 K": 1.02, "600 K": 1.06}, "notes_on_the_results": {"cautions": ["In this cell, some interpolated modes away from Γ are imaginary, and are left out."]}}, "dielectric_response": {"method": "Perturbation theory in r²SCAN+rVV10 by our DFT code, on a shifted 2×2×2 mesh, with the ions' part from the harmonic modes at Γ. One soft mode can dominate that part in a cell.", "known_error": "These weren't themselves checked against measurements. In 356 oxide cells both constants were a median 2% above those of a method in VASP, whose static constant erred by about 25% against measured oxides. That one was 1.6 to 1.8 times too high for five of nine films with much La or Zr, and only 0.4 to 0.6 of the four highest measured constants, those of Nb₂O₅, SrTa₂O₆, LaLuO₃ and a bismuth borate.", "electronic_dielectric_constant": 2.21, "static_dielectric_constant": 4.07, "mean_born_charges_e": {"B": 2.45, "O": -1.57, "P": 3.52, "Si": 3.26}}, "run_times": ["r²SCAN+rVV10 relaxation, perturbation theory with a field and Allen–Feldman sums in our DFT code (98 atoms): 351 s on 16 vCPUs (AMD EPYC)."]}